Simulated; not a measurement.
{"formula": "LiZn3F8", "space_group": "Cm", "property": "electric field gradients and quadrupole couplings", "method": {"name": "r²SCAN", "program": "dft", "known_error": "In our tests on 74 crystals, none a known magnet or with a U, 83 quadrupole couplings lay typically 10% from the measured ones, but small ones can be far off, and in four salts with nearly degenerate d orbitals Fe's Mössbauer splittings were mostly 1.6 to 3 times too large."}, "notes": ["The gradients are for atoms at rest. Vzz is the tensor's principal value of largest size. A coupling is the size of eQVzz/h, for the isotope's tabulated quadrupole moment Q (Stone, IAEA, INDC(NDS)-0833, 2021). A site's number counts its element's sites in the structure's order.", "The gradients are those of the magnetic state, whose order, uneven filling of the orbitals or slight distortion can give a site a gradient or an asymmetry that the structure's symmetry forbids. Where it makes a site's atoms differ, the largest is given. An NQR line leaves out the hyperfine field of that order, which would split it.", "The remaining notes are on the crystal's structure and ground state.", "Without a U, r²SCAN can turn an insulating oxide or halide with moments into a metal.", "r²SCAN can give a metal moments that are too large, or that the real one lacks, and can choose the wrong order."], "caution": "Some of these results are doubtful; see the notes after them.", "structure": {"cell": {"a": 12.945, "b": 3.867, "c": 6.501, "beta": 108.39}, "sites": [["Li", "2a", 0, 0, 0], ["Zn", "2a", 0.0858, 0, 0.5873], ["Zn", "2a", 0.2963, 0, 0.9895], ["Zn", "2a", 0.3901, 0, 0.5984], ["F", "2a", 0.05, 0, 0.2926], ["F", "2a", 0.1291, 0, 0.8997], ["F", "2a", 0.2486, 0, 0.657], ["F", "2a", 0.3293, 0, 0.2937], ["F", "2a", 0.4455, 0, 0.9226], ["F", "2a", 0.5549, 0, 0.5914], ["F", "2a", 0.8124, 0, 0.9842], ["F", "2a", 0.9234, 0, 0.6206]], "relaxed_in": "r²SCAN", "starting_structure": "a calculated one from the Alexandria database"}, "values": {"sites": {"Li": {"Vzz_1e21_V_per_m2": 0.04, "asymmetry": 0.67, "isotope": "7Li", "quadrupole_coupling_size_MHz": 0.041, "highest_NQR_line_MHz": 0.022}, "Zn1": {"Vzz_1e21_V_per_m2": 1.93, "asymmetry": 0.53, "Vzz_axis": "along b (towards a neighbouring F)", "isotope": "67Zn", "quadrupole_coupling_size_MHz": 5.68, "highest_NQR_line_MHz": 1.62}, "Zn2": {"Vzz_1e21_V_per_m2": -1.61, "asymmetry": 0.91, "Vzz_axis": "towards a neighbouring F", "isotope": "67Zn", "quadrupole_coupling_size_MHz": 4.75, "highest_NQR_line_MHz": 1.28}, "Zn3": {"Vzz_1e21_V_per_m2": 0.83, "asymmetry": 0.27, "Vzz_axis": "at 43° to its shortest bond (to F)", "isotope": "67Zn", "quadrupole_coupling_size_MHz": 2.44, "highest_NQR_line_MHz": 0.722}, "F1": {"Vzz_1e21_V_per_m2": 15.8, "asymmetry": 0.06}, "F2": {"Vzz_1e21_V_per_m2": 9.64, "asymmetry": 0.99}, "F3": {"Vzz_1e21_V_per_m2": -8.74, "asymmetry": 0.65}, "F4": {"Vzz_1e21_V_per_m2": 18.7, "asymmetry": 0.07}, "F5": {"Vzz_1e21_V_per_m2": 5.12, "asymmetry": 0.66}, "F6": {"Vzz_1e21_V_per_m2": 12.8, "asymmetry": 0.78}, "F7": {"Vzz_1e21_V_per_m2": 17.0, "asymmetry": 0.17}, "F8": {"Vzz_1e21_V_per_m2": 9.31, "asymmetry": 0.62}}}, "ground_state": {"method": "r²SCAN", "program": "dft", "energy_above_hull_meV_per_atom": 55, "magnetic_order": "ferromagnetic", "kind_of_order_is_decided_in_this_method": false}, "notes_on_the_results": {"notes": ["At Li, F1, F2, F3, F4, F5, F6, F7 and F8, a coarser mesh of k-points may change the gradient by up to a quarter, or by 0.04 × 10²¹ V/m² where it is small.", "Where the asymmetry is near 1, Vzz's sign and axis say little.", "The remaining notes are on the crystal's structure and ground state.", "The magnetic order is undecided, since the lowest states are too close to rank with confidence.", "The ground state's Fermi level lies about 0.4 eV below a gap of about 5.2 eV, with 1 hole between them for every 12 atoms."]}, "run_times": {"this_property": ["r²SCAN single point with electric field gradients, 2 runs (12 atoms, spin-polarised): 1.8 min (648 k-points) and 2.8 min (1,280 k-points) on 16 vCPUs (Intel Xeon)."]}}